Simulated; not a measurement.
{"series": "added N, on bare Ru(0001)", "what_changes": "the coverage", "about": "These values are gathered from the members' own records, and the series may have further members that aren't given here. A pair of members is compared in the methods that have both. The methods disagree on it if two put it in opposite orders, each by more than any stated margin, and it's otherwise too close to tell if one is within that margin. Signs are counted likewise. A percentage is null where the mean size is within the margin. Agreement between methods doesn't show that they're right.", "quantities": [{"quantity": "the mean energy of 1/2 N₂(g) → N(surface), in eV", "methods_and_checks": ["r²SCAN+rVV10, on the lowest structures that a search on learned potentials and DFT's relaxations found. A mean or a change counts from the starting surface. RPBE and rev-vdW-DF2 are single points on the r²SCAN+rVV10 structures and lattice, and of those only rev-vdW-DF2 has dispersion. The cell keeps the untreated lattice, so a modified layer can be strained. Energies have no zero-point, thermal or spin–orbit terms, and none is a barrier. Against measurements, r²SCAN+rVV10 overbound atoms on metals by a mean 12% of their bonds (28% for halogens), where RPBE erred by 5%, and its shifts of levels were off by 38%. Both missed our marks."], "members": [{"member": "1.3 per nm², or 1/12 for each (1×1) cell of the unreconstructed face", "note": "The added atoms lie on the surface, and break none of its back bonds.", "r²SCAN+rVV10": -1.43, "RPBE": -0.79, "rev-vdW-DF2": -1.26}, {"member": "4.0 per nm², or 1/4 for each (1×1) cell of the unreconstructed face", "note": "The added atoms lie on the surface, and break none of its back bonds.", "r²SCAN+rVV10": -1.24, "RPBE": -0.63, "rev-vdW-DF2": -1.1}, {"member": "5.3 per nm², or 1/3 for each (1×1) cell of the unreconstructed face", "note": "The added atoms lie on the surface, and break none of its back bonds.", "r²SCAN+rVV10": -1.05, "RPBE": -0.46, "rev-vdW-DF2": -0.93}, {"member": "7.9 per nm², or 1/2 for each (1×1) cell of the unreconstructed face", "note": "The added atoms lie on the surface, and break none of its back bonds.", "r²SCAN+rVV10": -0.78, "RPBE": -0.21, "rev-vdW-DF2": -0.68}, {"member": "11.9 per nm², or 3/4 for each (1×1) cell of the unreconstructed face", "note": "Back bonds broken in the cell: 6. Added atoms that lie beneath a neighbour: 2.", "r²SCAN+rVV10": -0.39, "RPBE": 0.19, "rev-vdW-DF2": -0.29}, {"member": "15.9 per nm², or 1 for each (1×1) cell of the unreconstructed face", "note": "Back bonds broken in the cell: 15. Added atoms that lie beneath a neighbour: 5.", "r²SCAN+rVV10": -0.17, "RPBE": 0.4, "rev-vdW-DF2": -0.09}], "agreement": {"margin": 0.03, "all methods": {"on_each_member's_sign": {"agree": 4, "disagree": 2}, "on_each_pair's_order": {"agree": 15, "disagree": 0}}, "RPBE against r²SCAN+rVV10": {"on_each_member's_sign": {"agree": 4, "disagree": 2}, "on_each_pair's_order": {"agree": 15, "disagree": 0}, "mean_difference": 0.593, "mean_absolute_difference_as_percent_of_the_mean_size": 70.4, "mean_absolute_difference_in_changes_between_members_as_percent_of_their_mean_size": 5.3}, "rev-vdW-DF2 against r²SCAN+rVV10": {"on_each_member's_sign": {"agree": 6, "disagree": 0}, "on_each_pair's_order": {"agree": 15, "disagree": 0}, "mean_difference": 0.118, "mean_absolute_difference_as_percent_of_the_mean_size": 14.0, "mean_absolute_difference_in_changes_between_members_as_percent_of_their_mean_size": 6.5}}}, {"quantity": "the change of the work function, in eV", "methods_and_checks": [{"for": ["1.3 per nm², or 1/12 for each (1×1) cell of the unreconstructed face", "4.0 per nm², or 1/4 for each (1×1) cell of the unreconstructed face", "5.3 per nm², or 1/3 for each (1×1) cell of the unreconstructed face", "7.9 per nm², or 1/2 for each (1×1) cell of the unreconstructed face"], "about": "r²SCAN+rVV10, on the lowest structures that a search on learned potentials and DFT's relaxations found. A mean or a change counts from the starting surface. RPBE and rev-vdW-DF2 are single points on the r²SCAN+rVV10 structures and lattice, and of those only rev-vdW-DF2 has dispersion. The cell keeps the untreated lattice, so a modified layer can be strained. Energies have no zero-point, thermal or spin–orbit terms, and none is a barrier. Against measurements, r²SCAN+rVV10 overbound atoms on metals by a mean 12% of their bonds (28% for halogens), where RPBE erred by 5%, and its shifts of levels were off by 38%. Both missed our marks."}, {"for": ["11.9 per nm², or 3/4 for each (1×1) cell of the unreconstructed face", "15.9 per nm², or 1 for each (1×1) cell of the unreconstructed face"], "about": "r²SCAN+rVV10, on the lowest structures that a search on learned potentials and DFT's relaxations found. A mean or a change counts from the starting surface. RPBE and rev-vdW-DF2 are single points on the r²SCAN+rVV10 structures and lattice, and of those only rev-vdW-DF2 has dispersion. The cell keeps the untreated lattice, so a modified layer can be strained. Energies have no zero-point, thermal or spin–orbit terms, and none is a barrier. Against measurements, r²SCAN+rVV10 overbound atoms on metals by a mean 12% of their bonds (28% for halogens), where RPBE erred by 5%, and its shifts of levels were off by 38%. Both missed our marks. A rebuilt layer's shift of levels depends on the structure that its search ended in, which all the methods share. In 76 such layers a second search moved it by a mean 22% (0.24 eV) in r²SCAN+rVV10, and by up to 2 eV, with a change of sign. It moved 78 plain overlayers' shifts by a mean 4%, and seven of those by 0.05 to 0.5 eV."}], "members": [{"member": "1.3 per nm², or 1/12 for each (1×1) cell of the unreconstructed face", "r²SCAN+rVV10": 0.11, "RPBE": 0.11, "rev-vdW-DF2": 0.11}, {"member": "4.0 per nm², or 1/4 for each (1×1) cell of the unreconstructed face", "r²SCAN+rVV10": 0.32, "RPBE": 0.33, "rev-vdW-DF2": 0.31}, {"member": "5.3 per nm², or 1/3 for each (1×1) cell of the unreconstructed face", "r²SCAN+rVV10": 0.42, "RPBE": 0.42, "rev-vdW-DF2": 0.41}, {"member": "7.9 per nm², or 1/2 for each (1×1) cell of the unreconstructed face", "r²SCAN+rVV10": 0.94, "RPBE": 0.91, "rev-vdW-DF2": 0.88}, {"member": "11.9 per nm², or 3/4 for each (1×1) cell of the unreconstructed face", "r²SCAN+rVV10": 0.73, "RPBE": 0.71, "rev-vdW-DF2": 0.67}, {"member": "15.9 per nm², or 1 for each (1×1) cell of the unreconstructed face", "r²SCAN+rVV10": 0.56, "RPBE": 0.56, "rev-vdW-DF2": 0.54}], "agreement": {"margin": 0.03, "all methods": {"on_each_member's_sign": {"agree": 6, "disagree": 0}, "on_each_pair's_order": {"agree": 15, "disagree": 0}}, "RPBE against r²SCAN+rVV10": {"on_each_member's_sign": {"agree": 6, "disagree": 0}, "on_each_pair's_order": {"agree": 15, "disagree": 0}, "mean_difference": -0.00667, "mean_absolute_difference_as_percent_of_the_mean_size": 1.9, "mean_absolute_difference_in_changes_between_members_as_percent_of_their_mean_size": 4.7}, "rev-vdW-DF2 against r²SCAN+rVV10": {"on_each_member's_sign": {"agree": 6, "disagree": 0}, "on_each_pair's_order": {"agree": 15, "disagree": 0}, "mean_difference": -0.0267, "mean_absolute_difference_as_percent_of_the_mean_size": 5.2, "mean_absolute_difference_in_changes_between_members_as_percent_of_their_mean_size": 8.3}}}, {"quantity": "the energy to take off Ru(g), in eV", "methods_and_checks": ["r²SCAN+rVV10. Each value is one local removal from the lowest structure that a search found, with ligands from within 5 Å. What stays behind was only relaxed, so a value is an upper bound, and can jump by several eV between members with the atom that was within reach and how well its hole heals. All the methods share those structures, so their agreement doesn't make such a jump a trend in etching. None has been checked against a measurement. RPBE and rev-vdW-DF2 are single points on the r²SCAN+rVV10 structures and lattice, and of those only rev-vdW-DF2 has dispersion. The cell keeps the untreated lattice, so a modified layer can be strained. Energies have no zero-point, thermal or spin–orbit terms, and none is a barrier."], "members": [{"member": "1.3 per nm², or 1/12 for each (1×1) cell of the unreconstructed face", "note": "Bonds cut: 9 Ru–Ru and 1 Ru–N.", "r²SCAN+rVV10": 8.85, "RPBE": 7.78, "rev-vdW-DF2": 9.2}, {"member": "4.0 per nm², or 1/4 for each (1×1) cell of the unreconstructed face", "note": "Bonds cut: 9 Ru–Ru and 1 Ru–N.", "r²SCAN+rVV10": 8.99, "RPBE": 7.86, "rev-vdW-DF2": 9.31}, {"member": "5.3 per nm², or 1/3 for each (1×1) cell of the unreconstructed face", "note": "Bonds cut: 9 Ru–Ru and 1 Ru–N.", "r²SCAN+rVV10": 8.59, "RPBE": 7.5, "rev-vdW-DF2": 8.94}, {"member": "7.9 per nm², or 1/2 for each (1×1) cell of the unreconstructed face", "note": "Bonds cut: 9 Ru–Ru and 1 Ru–N.", "r²SCAN+rVV10": 8.7, "RPBE": 7.59, "rev-vdW-DF2": 9.05}, {"member": "11.9 per nm², or 3/4 for each (1×1) cell of the unreconstructed face", "note": "Bonds cut: 9 Ru–Ru and 1 Ru–N.", "r²SCAN+rVV10": 8.11, "RPBE": 7.19, "rev-vdW-DF2": 8.51}, {"member": "15.9 per nm², or 1 for each (1×1) cell of the unreconstructed face", "note": "Bonds cut: 9 Ru–Ru and 2 Ru–N. With the rest in its lowest known form it would be 7.39 eV in r²SCAN+rVV10.", "r²SCAN+rVV10": 7.85, "RPBE": 6.81, "rev-vdW-DF2": 8.24}], "agreement": {"margin": 0.03, "all methods": {"on_each_member's_sign": {"agree": 6, "disagree": 0}, "on_each_pair's_order": {"agree": 15, "disagree": 0}}, "RPBE against r²SCAN+rVV10": {"on_each_member's_sign": {"agree": 6, "disagree": 0}, "on_each_pair's_order": {"agree": 15, "disagree": 0}, "mean_difference": -1.06, "mean_absolute_difference_as_percent_of_the_mean_size": 12.4, "mean_absolute_difference_in_changes_between_members_as_percent_of_their_mean_size": 15.9}, "rev-vdW-DF2 against r²SCAN+rVV10": {"on_each_member's_sign": {"agree": 6, "disagree": 0}, "on_each_pair's_order": {"agree": 15, "disagree": 0}, "mean_difference": 0.36, "mean_absolute_difference_as_percent_of_the_mean_size": 4.2, "mean_absolute_difference_in_changes_between_members_as_percent_of_their_mean_size": 6.5}}}]}